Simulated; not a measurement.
{"formula": "LiFe(AsO4)(CO3)", "space_group": "P1", "property": "band gap", "method": {"name": "HSE06, without phonons or spin–orbit coupling", "program": "dft", "known_error": "In our tests on 44 magnetic insulators of 3d metals, HSE06 missed the measured gap, mostly an edge of absorption, by 0.7 eV on average, and was usually too wide."}, "notes": ["Whether the gap is direct is judged in the zone of the magnetic cell, which is twice as large as the crystal's primitive cell and folds its bands.", "HSE06 can hold up moments and open a false gap in a compound that is really a metal, as many with one d electron or a mixed valence are.", "The remaining notes are on the crystal's structure and ground state.", "r²SCAN+U can choose the wrong magnetic order, or give one to a crystal that really has none."], "values": {"band_gap_eV": 1.43, "gap_type": "indirect", "least_direct_gap_eV": 1.47, "sizes_of_the_largest_moments_within_atomic_spheres_μB": {"Fe": 3.88, "O": 0.18}}, "structure": {"cell": {"a": 5.114, "b": 6.465, "c": 8.585, "alpha": 95.74, "beta": 94.38, "gamma": 94.13}, "sites": [["Li", "1a", 0, 0, 0], ["Li", "1a", 0.3749, 0.5686, 0.4681], ["Fe", "1a", 0.4495, 0.7658, 0.8719], ["Fe", "1a", 0.8224, 0.2491, 0.5522], ["C", "1a", 0.3972, 0.7657, 0.1583], ["C", "1a", 0.9303, 0.265, 0.283], ["As", "1a", 0.3492, 0.2568, 0.7874], ["As", "1a", 0.9137, 0.7704, 0.6377], ["O", "1a", 0.0295, 0.304, 0.7414], ["O", "1a", 0.0989, 0.3295, 0.4018], ["O", "1a", 0.1972, 0.7458, 0.0552], ["O", "1a", 0.231, 0.7086, 0.6739], ["O", "1a", 0.3352, 0.0592, 0.9012], ["O", "1a", 0.3782, 0.7428, 0.2984], ["O", "1a", 0.4889, 0.1804, 0.6213], ["O", "1a", 0.5039, 0.4732, 0.8843], ["O", "1a", 0.6169, 0.8086, 0.1012], ["O", "1a", 0.6976, 0.2196, 0.3267], ["O", "1a", 0.7301, 0.5562, 0.5552], ["O", "1a", 0.7914, 0.852, 0.8114], ["O", "1a", 0.9125, 0.957, 0.5177], ["O", "1a", 0.9828, 0.2435, 0.1451]], "relaxed_in": "r²SCAN+U (U = 2.5 eV on Fe)", "starting_structure": "a calculated one from the Alexandria database"}, "ground_state": {"method": "r²SCAN+U", "program": "dft", "energy_above_hull_meV_per_atom": 106, "band_gap_eV": 0.43, "magnetic_order": "antiferromagnetic"}, "notes_on_the_results": {"notes": ["The remaining notes are on the crystal's structure and ground state.", "The crystal's relaxation began in space group P2_1 with 22 atoms in the primitive cell, and didn't keep that symmetry."]}, "run_times": {"this_property": ["HSE06 single point with band energies (44 atoms, 16 k-points, bands at 5 k-points, spin-polarised): 2.4 min on 32 vCPUs (Intel Xeon)."]}}